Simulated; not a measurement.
{"formula": "KCl", "space_group": "Fm-3m", "property": "sound speeds, the Debye temperature, and rough estimates of the thermal conductivity", "method": {"name": "Christoffel's equation for sound, starting from the crystal as relaxed in PBE", "program": "dft", "run_in": "PBE", "by_quantity": ["Debye temperature, longitudinal speed of sound, transverse speed of sound: PBE, from the elastic constants"], "in_general": "The elastic constants, from strained cells in the ground state's own method, give the speeds and the Debye temperature. Cahill's model gives the conductivity of a glass, and Slack's formula a rough one for the crystal, with no scattering calculated and the anharmonicity guessed from Poisson's ratio. In our test on 51 measured crystals, with r²SCAN's elastic constants, Slack's was typically off by a factor of 2.6, either way. The ground state's own program gives the stresses. Our own scripts fit the elastic constants to them, and apply the published formulas."}, "values": {"longitudinal_sound_speed_of_a_polycrystal_in_km/s": 3.88, "shear_sound_speed_of_a_polycrystal_in_km/s": 2.2, "Debye_mean_of_the_sound_speeds_in_km/s": 2.41, "highest_sound_speed_in_any_direction_in_km/s": 4.37, "lowest_sound_speed_in_any_direction_in_km/s": 1.86, "acoustic_impedance_of_a_polycrystal_in_MRayl": 7.4, "Debye_temperature_from_the_elastic_constants_in_K": 225, "least_lattice_thermal_conductivity_at_300_K_by_Cahill's_model_in_W/(m_K)": 0.44, "lattice_thermal_conductivity_at_300_K_by_Slack's_formula_in_W/(m_K)": 3.7}, "structure": {"cell": {"a": 6.378}, "sites": [["K", "4a", 0, 0, 0], ["Cl", "4b", 0.5, 0.5, 0.5]], "relaxed_in": "PBE", "starting_structure": "a measured one from the Crystallography Open Database"}, "notes_on_the_results": {"notes": ["Sound, from the elastic constants by the DFT code's PBE: in a polycrystal 3.88 km/s lengthwise and 2.20 in shear, from a bulk modulus of 16.4 GPa, a shear modulus of 9.3 GPa and a density of 1.91 g/cm³. Its acoustic impedance is 7.4 MRayl.", "The three waves' speeds in km/s are 4.37, 1.86 and 1.86 along a. Over all directions they range from 1.86 to 4.37.", "Debye temperature: 225 K, from a mean speed of 2.41 km/s, which is over the single crystal's directions and weights the slowest waves most.", "Cahill's model gives 0.44 W/(m K) at 300 K for the conductivity that its lattice would have as a glass, which is roughly the least that it could have.", "Slack's formula gives 3.7 W/(m K) at 300 K, for 2 atoms in the primitive cell and a Grüneisen parameter of 1.56, which is only guessed from Poisson's ratio, 0.26. No scattering of phonons was calculated."]}, "run_times": {"this_calculation": ["PBE relaxation in a fixed cell for the elastic constants, 2 runs (2 atoms, 7×7×7 k-mesh, 1 step): 2 to 3 s each on 4 vCPUs (Intel Xeon)."]}}